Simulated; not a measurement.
{"formula": "DyPdSb", "space_group": "P6_3mc", "property": "orbital make-up of the electronic states", "method": {"name": "r²SCAN, with Löwdin's projections of the states", "program": "our DFT code", "known_error": "In our tests on 61 crystals, our DFT code and VASP agreed within 0.05 eV on a centre and 1 point on a share nine times in ten, but another choice of orbitals often changes a share by 10 to 60% of itself, and typically moves a centre by 0.1 eV, or by 0.3 for an early metal's d and 0.7 for a metal's p."}, "notes": ["Our DFT code projects the states on free atoms' orbitals, made orthogonal by Löwdin's method, and our own script averages over energy, so counts and shares are approximate.", "A shell's centre is the mean energy of the middle 80% of its filled states, over all its element's atoms, and its marks are the means around their 10% and 90% points. Its count includes its share of the bonds, so a formally empty shell has one too.", "Energies are from the Fermi level, and states are counted down to −12 eV, or −17 for Dy 5d, Sb 5s and Sb 5p. A shell may have gaps between its marks, so its centre is a mean and needn't be a level. Weight in a distant band can pull a mark far out, and the centre too.", "Densities of states are of both spins, and are converged to about 5%, except beside narrow peaks and in dips. Those at the Fermi level are averaged over about 0.1 eV, so beside a steep edge they take in its tail.", "The rest of the states lies in shells that aren't named, such as most elements' outer s, or in no orbital, as between the atoms. Most metals' empty p shells aren't projected on, so their neighbours' counts and shares take in part of that weight.", "The d shell of Dy is wide enough to take in part of the neighbours' states, so its weight in the filled states and at the Fermi level can be too high.", "These states are calculated without spin–orbit coupling, which would split Sb 5p.", "The remaining notes are on the crystal's structure and ground state.", "A real form can lie above another if it is made at high pressure or temperature. DFT can also misrank two forms, as r²SCAN puts rutile above anatase, and hcp Co above bcc.", "Dy is calculated as trivalent, with its 4f electrons held in the core, so their moment and levels are left out. Its PAW file is pslibrary's, regenerated with an added f projector that was set by agreement with VASP.", "The ground state's values with spin–orbit coupling are our DFT code's without it, plus the changes that VASP finds in r²SCAN, since our DFT code can't add it with our PAW files that hold 4f electrons in the core."], "structure": {"cell": {"a": 4.565, "c": 7.428}, "sites": [["Dy", "2a", 0, 0, 0], ["Pd", "2b", "1/3", "2/3", 0.162], ["Sb", "2b", "1/3", "2/3", 0.7724]], "relaxed_in": "r²SCAN", "starting_structure": "a calculated one from the Materials Project"}, "values": {"filled_shells": {"Dy 5d": {"electrons_per_atom": 2.1, "centre_eV": -3.28, "lower_mark_eV": null, "upper_mark_eV": -1.2}, "Pd 4d": {"electrons_per_atom": 9.3, "centre_eV": -3.88, "lower_mark_eV": -5.1, "upper_mark_eV": -2.3}, "Sb 5s": {"electrons_per_atom": 1.5, "centre_eV": -10.6, "lower_mark_eV": -11.1, "upper_mark_eV": -7.0}, "Sb 5p": {"electrons_per_atom": 3.7, "centre_eV": -3.76, "lower_mark_eV": -5.7, "upper_mark_eV": -1.5}}, "states_at_the_fermi_level_per_eV_per_atom": 0.077, "mean_states_per_eV_per_atom_in_ranges_from_the_fermi_level": {"−1.5 to 0 eV": 0.22, "−0.3 to 0 eV": 0.028, "0 to 0.3 eV": 0.28, "0 to 1.5 eV": 0.5}, "shares_at_the_fermi_level_percent": {"Dy 5d": 56, "Sb 5p": 24, "Pd 4d": 14, "Sb 5s": 1, "the rest": 5}, "states_at_the_fermi_level_per_eV_per_atom_of_its_element": {"Dy 5d": 0.13, "Pd 4d": 0.033, "Sb 5s": 0.003, "Sb 5p": 0.055}}, "ground_state": {"method": "r²SCAN", "program": "our DFT code", "energy_above_hull_meV_per_atom": 62, "magnetic_order_without_4f_moments": "none"}, "notes_on_the_results": {"notes": ["Part of Dy 5d lies far down, among the s bands, which pull its lower mark down to −7.9 eV, so that isn't given as a value.", "Within 1.5 eV of the Fermi level the density of states, per eV and atom and averaged over about 0.1 eV, is highest (1.15) at +1.20 eV. It stays above half of that from +0.98 to +1.38 eV. Within 1.5 eV of the Fermi level it is lowest (0.023) at −0.20 eV.", "The remaining notes are on the crystal's structure and ground state.", "The crystal lies 62 meV per atom above another structure of this formula, one from the Materials Project in space group F-43m."]}, "run_times": {"this_property": ["Our DFT code, r²SCAN single point with density of states (6 atoms, 405 k-points, 2,601-point k-mesh for the density of states): 48 s on 4 vCPUs (AMD EPYC)."]}}